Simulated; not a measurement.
{"fragment": "Sc(N(CH3)2)3", "formula": "ScC6H18N3", "covered_by": "N(CH3)2*, 7 in the cell, or 3.4 a nm²", "face": "Al₃Sc(111)", "about": "Part of a network of reactions for the thermal atomic layer deposition of Al3Sc on itself. The slab was cut from the crystal at rev-vdW-DF2's lattice (a = 4.094 Å), and is 7.3 Å thick, with its lowest 50% of atoms held and Al and Sc outermost. In rev-vdW-DF2 it had the lowest surface energy of 9 endings of 5 low-index faces that aren't polar, each in its smallest cell, at chemical potentials midway between those of the film's equilibria with its two neighbouring solids. In rev-vdW-DF2's tests of this slab with Cl, CO and an adatom, a finer k-mesh than the energies' moved an energy of adsorption by up to 0.03 eV (2.3%), a wider cell (where the site was the same) by 0.04 eV (2.8%), and more held layers by 0.11 eV (7.6%), where the percentages are of those energies' mean size.", "method": "Plane-wave PAW DFT in our DFT code. rev-vdW-DF2 made the structures and vibrations, from starts that learned potentials proposed, and r²SCAN+rVV10, optB88-vdW and RPBE are single points on those structures. optB88-vdW is close kin to rev-vdW-DF2, so their agreement shows little. RPBE has no dispersion, so it binds large fragments too weakly, to the slab and to each other. A star marks what is adsorbed. Energies are electronic, with no zero-point energy unless they say so. PET-MAD ran with D3 dispersion. The slab is Al84Sc28, with its lowest 56 atoms held, in a cell of 2.03 nm² by 27.5 Å, with a dipole correction. Its k-mesh is 2×2 shifted for structures and 2×2 shifted for energies, which are extrapolated from a Gaussian smearing of 0.2 eV. Each energy had a search for lower electronic states. rev-vdW-DF2's also tested for a magnet, and the other methods have spin only where it found one. In a bond or a structure the slab's atoms are marked (s) and the layer's (l), and z is from the slab's highest atom under the layer alone. Atoms count as bonded within 1.22 times the sum of their covalent radii plus 0.1 Å, and hollows of different stacking aren't told apart. Wavenumbers are with the slab held still, so by the reduced mass the stretch of a bond to one of its atoms is too low, by up to about half where that atom is much the lighter. The layer is held still too, so the stretch of a heavy atom's bond to one of its light atoms can be several times too low. The layer's copies are spectators, and whatever the equation names is added to them. Every structure has that same count, which stay whole on the slab but are arranged anew, and its energy is taken against the layer alone, as its own search arranged it, which needn't be the lowest way. What is added can squeeze the spectators into the rest of a small cell, which can cost more than on a wide face at this coverage. Only a metal atom that is added, bare or in a complex, may bond to spectators, and not if one of its ligands is their like. Any other bond to one counts as another species, and so as another step. Whether such a layer would form, or last at a process's temperature, isn't tested here.", "the_layer_alone_in_rev-vdW-DF2": {"copies_by_their_bonds": {"N to 1 Al and 1 Sc": 7}}, "known_errors": ["Against 9 binding energies of H, O and small molecules on Ru, Rh and Ir, derived from measurements, the mean absolute error was 0.33 eV (29% of the mean size) in rev-vdW-DF2, 0.49 (43%) in r²SCAN+rVV10, 0.33 (29%) in optB88-vdW and 0.29 (25%) in RPBE. In rev-vdW-DF2, all of them were too strong. RPBE's error is mostly that of NH₃ and two alkanes, which it binds too weakly or not at all. In rev-vdW-DF2, 7 differences between them of over 0.2 eV (0.61 on average) were 25% off, and 100% had the right sign. So rev-vdW-DF2 missed our pass mark (0.2 eV and 25%, with differences under 50% off and 85% right in sign). Trends between faces are barely tested. No measured case had a halogen, a precursor or a large ligand, or was on Mo or a compound.", "In all 26 whole reactions that were checked against tabulated enthalpies (of metal halides, carbonyls and RuO₄), all four methods put the way from the gaseous precursor to the film too far uphill, by a mean 1.6 to 1.9 eV a molecule (47% to 57% of the mean size). Their spread doesn't show this error, and how it's shared among the steps is unknown.", "That check is of clean faces. Among spectators only two values were checked, water's binding among O on Ru and CO's barrier to burning among O on Rh (with 0.44 of a layer, against the measured 0.5), and the mean absolute error was 0.18 eV (20% of the mean size) in rev-vdW-DF2, 0.33 (37%) in r²SCAN+rVV10, 0.18 (21%) in optB88-vdW and 0.27 (30%) in RPBE. These are too few for a pass.", "A lower arrangement may exist. A fragment that is no step's reactant has seldom had such a start.", "Of 161 random states and tops on covered faces, a search twice as long from another seed found one lower by over 0.1 eV for 29 (18%), by 1.12 eV at most, and only a higher one for 25. It found one for 1 of the 2 that had none.", "In 14 random cases with no spin in the narrower cells, VASP's r²SCAN+rVV10 gave the saddles' heights over their two ends within 0.008 eV of this program's on average (1.0% of their mean size), and 0.04 eV at worst."], "search": "The learned potential PET-MAD relaxed 56 starts, and then 48 changes to the lowest. The starts brought the free molecule down onto the layer or into a hole in it, or took its poses from the clean face, so a lower form may lie behind a barrier. Some were set aside, as it bonded to a spectator (18 starts). Another learned potential relaxed the lowest again. DFT relaxed 5 of the proposed structures.", "reaction": "Sc(N(CH3)2)3(g) → Sc(N(CH3)2)3*", "its_energy_eV": {"covered": {"rev-vdW-DF2": -1.16, "r²SCAN+rVV10": -1.42, "optB88-vdW": -1.45, "RPBE": 2.16, "range": "3.61 eV, 233% of their mean size (0.29 eV without RPBE)", "signs": "differ, but only by RPBE's"}, "clean": {"rev-vdW-DF2": -2.76, "r²SCAN+rVV10": -2.94, "optB88-vdW": -2.93, "RPBE": -0.75}}, "rise_from_the_clean_face_eV": {"rev-vdW-DF2": 1.6, "r²SCAN+rVV10": 1.52, "optB88-vdW": 1.48, "RPBE": 2.9, "range": "1.42 eV, 76% of their mean size (0.12 eV without RPBE)", "signs": "agree"}, "entrance": "PET-MAD pressed the molecule through the layer onto the slab and lifted it off in several ways, and DFT relaxed only the highest point of the lowest one or two, with the height of its centre held and springs that keep its bonds from stretching far, which can raise it. A point whose layer then moved by over 0.8 Å is passed over, so the easiest way in may be lower. It lay 5.5 Å from the slab, and at 0.79 eV against the free molecule in rev-vdW-DF2. It was still 1.4 Å above the layer there, so that energy probably comes from bending the molecule or rearranging the layer, which weren't told apart. It may be a real cost of getting ready to bind, or may be the search's. The layer moved by up to 0.6 Å in that relaxation, so a point further in may lie higher.", "in_rev-vdW-DF2": {"bonded": "Sc to 3 Al and 2 Sc; N to 1 Sc (×2)", "bonded_on_the_clean_face": "Sc to 3 Al and 3 Sc; N to 1 Sc (×3)", "bonds_to_the_slab_Å": {"Sc1–Al(s)": [2.85, 2.99, 3.0], "Sc1–Sc(s)": [3.49, 3.53], "N6–Sc(s)": [2.25], "N15–Sc(s)": [2.3]}, "own_bonds_Å": {"Sc1–C2": 2.72, "Sc1–N6": 2.25, "C2–N6": 1.46, "N6–C7": 1.46, "Sc1–N15": 2.27, "C11–N15": 1.47, "N15–C16": 1.47, "Sc1–N24": 2.03, "C20–N24": 1.45, "N24–C25": 1.44}, "bader_charge_e": -0.4, "bader_charges_e": {"Sc1": 1.66, "C2": 0.28, "N6": -1.2, "C7": 0.31, "C11": 0.31, "N15": -1.2, "C16": 0.29, "C20": 0.34, "N24": -1.15, "C25": 0.37}, "work_function_eV": {"the_layer_alone": 3.23, "with_it": 3.29}, "wavenumbers_cm-1": "62 76 92 102 103 108 116 121 142 160 166 167 183 197 200 217 219 248 255 260 269 272 302 318 329 354 364 455 460 509 900 903 921 1031 1033 1035 1056 1061 1074 1100 1103 1107 1121 1123 1143 1195 1197 1213 1358 1377 1380 1389 1394 1400 1404 1406 1411 1414 1420 1429 1430 1434 1439 1451 1456 1460 2787 2794 2811 2818 2823 2831 2850 2852 2854 2880 2883 2887 2890 2892 2973 2978 3003 3038", "to_the_nearest_spectators_Å": ["H18–H(l) 1.96", "H9–H(l) 1.98", "H17–H(l) 2.06"], "structure_Å": "Sc1 0.00 0.00 1.87; C2 -0.49 -2.47 2.89; H3 -0.18 -1.98 3.84; H4 0.40 -2.66 2.27; H5 -0.89 -3.46 3.19; N6 -1.47 -1.68 2.14; C7 -2.61 -1.42 3.02; H8 -3.03 -2.36 3.43; H9 -3.40 -0.91 2.46; H10 -2.34 -0.78 3.88; C11 2.73 -1.49 2.96; H12 3.82 -1.40 3.13; H13 2.56 -2.43 2.42; H14 2.26 -1.57 3.96; N15 2.23 -0.35 2.19; C16 2.64 0.87 2.90; H17 3.73 1.05 2.83; H18 2.13 1.74 2.47; H19 2.39 0.82 3.98; C20 -0.32 1.12 4.48; H21 0.39 1.84 4.94; H22 -1.22 1.08 5.14; H23 0.16 0.13 4.54; N24 -0.66 1.46 3.12; C25 -1.25 2.77 3.05; H26 -2.11 2.89 3.75; H27 -1.66 2.97 2.04; H28 -0.53 3.58 3.30; Sc(s) -2.12 -2.07 0.02; Sc(s) 3.00 -0.30 0.03; Al(s) -1.86 0.75 -0.36; Al(s) 1.02 1.70 -0.36; Al(s) 0.52 -1.39 -0.57; H(l) 2.65 3.53 3.10; H(l) -4.91 0.26 1.93; H(l) 5.57 1.96 3.01"}, "doubts": ["Some of these results are doubtful; see the notes after them."], "notes_on_the_results": {"doubts": ["In rev-vdW-DF2 1 of 5 starts of Sc(N(CH3)2)3* didn't stay as they were. The lowest of those bonded to a spectator, or changed or pushed off one, 0.37 eV above the given state."]}, "run_times": ["a search for a fragment's layers with the learned potential PET-MAD (301 atoms): 11,003 s on 16 vCPUs (Intel Xeon).", "anneals by molecular dynamics, and relaxations with a learned potential, and not DFT (175 atoms): 106 s on one shared H100.", "relaxations with a learned potential, and not DFT, 2 runs (175 to 203 atoms): 2 s each on one shared H100.", "rev-vdW-DF2 relaxation of a slab in our DFT code, 10 runs (175 to 203 atoms): 156 to 1,099 s each on 16 vCPUs (AMD EPYC, Intel Xeon).", "rev-vdW-DF2 single point on a slab in our DFT code, with a search for lower electronic states, 7 runs (175 to 203 atoms): 44 to 261 s each on 16 vCPUs (AMD EPYC, Intel Xeon).", "a search for a fragment's poses with the learned potential PET-MAD (140 atoms): 2,097 s on 16 vCPUs (AMD EPYC).", "a search for a fragment's poses among spectators with the learned potential PET-MAD (203 atoms): 2,007 s on 16 vCPUs (AMD EPYC).", "r²SCAN+rVV10 single point on a slab in our DFT code, with a search for lower electronic states, 4 runs (175 to 203 atoms): 118 to 548 s each on 16 vCPUs (AMD EPYC, Intel Xeon).", "optB88-vdW single point on a slab in our DFT code, with a search for lower electronic states, 4 runs (175 to 203 atoms): 56 to 204 s each on 16 vCPUs (AMD EPYC, Intel Xeon).", "RPBE single point on a slab in our DFT code, with a search for lower electronic states, 4 runs (175 to 203 atoms): 34 to 55 s each on 16 vCPUs (AMD EPYC).", "rev-vdW-DF2 force constants of an adsorbate by finite differences in our DFT code, 5 runs (203 atoms): 821 to 1,224 s each on 16 vCPUs (AMD EPYC).", "rev-vdW-DF2 relaxation with a molecule's height held in our DFT code, with the learned potential PET-MAD choosing the steps, 2 runs (203 atoms): 279 to 905 s each on 16 vCPUs (AMD EPYC, Intel Xeon)."]}